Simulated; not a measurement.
{"formula": "Sr2Ir3Ga9", "space_group": "C2/c", "property": "plasma frequency and Fermi velocity", "method": {"name": "r²SCAN", "program": "The DFT code and BoltzTraP2 26.3.1", "known_error": "In our tests on 28 metals, its plasma frequencies missed the measured ones by 13% in the median and were mostly too high, most of all in the magnets Fe and FeSn, at 1.7 and 2.6 times the measured."}, "notes": ["BoltzTraP2 interpolated the bands from 927 irreducible k-points. The sums over the Fermi surface are at 300 K, without spin–orbit coupling. The plasma frequency is Drude's, unscreened. All electrons are taken to have one mean free path λ, which isn't calculated. Correlations that make electrons heavier are left out."], "structure": {"cell": {"a": 13.151, "b": 7.553, "c": 10.83, "beta": 114.01}, "sites": [["Sr", "8f", 0.1676, 0.0838, 0.2493], ["Ir", "4c", 0.25, 0.25, 0], ["Ir", "8f", 0.0854, 0.2439, 0.5003], ["Ga", "4e", 0, 0.3781, 0.25], ["Ga", "8f", 0.0604, 0.0895, 0.9302], ["Ga", "8f", 0.0999, 0.4184, 0.0573], ["Ga", "8f", 0.1012, 0.3157, 0.749], ["Ga", "8f", 0.2242, 0.4196, 0.433]], "relaxed_in": "r²SCAN", "starting_structure": "a calculated one from the Alexandria database"}, "values": {"plasma_frequency_eV": 3.08, "rms_fermi_velocity_1e5_m_per_s": 4.37, "resistivity_times_mean_free_path_1e-16_ohm_m2": 24.5, "lowest_plasma_frequency_eV": 1.78, "highest_plasma_frequency_eV": 3.66, "resistivity_times_mean_free_path_along_best_axis_1e-16_ohm_m2": 18.2, "resistivity_times_mean_free_path_along_worst_axis_1e-16_ohm_m2": 61.6}, "ground_state": {"method": "r²SCAN", "program": "dft", "energy_above_hull_meV_per_atom": 0, "magnetic_order": "none"}, "notes_on_the_results": {"notes": ["The plasma frequency is 3.66 eV at 5° from a, 3.44 along b and 1.78 at 5° from the normal to the ab plane, with a root mean square of 3.08. On their own k-mesh, these sums have 0.33 states per eV and atom at the Fermi level.", "The resistivity times λ is 18.2 × 10⁻¹⁶ Ω m² at 3° from a, 19.4 along b and 61.6 at 3° from the normal to the ab plane, with a harmonic mean of 24.5."]}, "run_times": {"this_property": ["r²SCAN single point with band energies, 7 runs (28 atoms, 98 k-points): from 32 s (bands at 44 k-points) to 5.6 min (bands at 927 k-points) on 16 vCPUs (Intel Xeon), summing to 23 min.", "BoltzTraP2, band interpolation and Boltzmann transport, 4 runs (28 atoms, 7 bands): from 4 s (44 irreducible k-points) to 6 s (927 irreducible k-points) on 4 vCPUs (Intel Xeon), summing to 18 s.", "Together these used 6.1 vCPU-hours."]}}